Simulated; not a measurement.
{"formula": "V4Ru5Ir", "space_group": "C2/m", "property": "Bader charges", "method": {"name": "r²SCAN, with Bader's analysis of the density", "program": "our DFT code", "known_error": "In our tests on over 100 crystals, our DFT code's and VASP's mean charges of an element differed by 0.01 e in the median, and by about 0.3 e at most, in perchlorates, where our DFT code's match a calculation with all the electrons."}, "notes": ["Sites are numbered by element in the order of the structure's list, and are given only where an element's atoms differ by 0.05 e or more.", "A Bader charge is not an oxidation state: in a salt it's usually smaller, and in an alloy it also counts how the atoms share the space.", "Our own script averages the atoms' charges, and gives any maximum of the density on a bond between two like atoms of a non-metal or metalloid to those atoms.", "Electrons between the atoms, as in an electride, count as an atom's unless the density has a maximum there.", "The values leave out spin–orbit coupling."], "structure": {"cell": {"a": 13.705, "b": 3.993, "c": 5.266, "beta": 110.26}, "sites": [["V", "4i", 0.1981, 0, 0.6375], ["V", "4i", 0.4128, 0, 0.1507], ["Ru", "2a", 0, 0, 0], ["Ru", "4i", 0.2079, 0, 0.1286], ["Ru", "4i", 0.3861, 0, 0.6449], ["Ir", "2c", 0, 0, 0.5]], "relaxed_in": "r²SCAN", "starting_structure": "a calculated one from the Alexandria database"}, "values": {"mean_charges_e": {"V": 1.18, "Ru": -0.71, "Ir": -1.17}, "charges_of_unlike_sites_e": {"Ru1": -0.35, "Ru2": -0.87, "Ru3": -0.73}, "mean_basin_volumes_Å3": {"V": 9.0, "Ru": 16.1, "Ir": 18.3}}, "ground_state": {"method": "r²SCAN", "program": "our DFT code", "energy_above_hull_meV_per_atom": 33, "magnetic_order": "none"}, "run_times": {"this_property": ["Our DFT code, r²SCAN single point with Bader charges (10 atoms, 800 k-points): 25 s on 16 vCPUs (AMD EPYC)."]}}